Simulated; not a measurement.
{"formula": "Ba3Pt2", "space_group": "R-3c", "property": "orbital make-up of the electronic states", "method": {"name": "r²SCAN, with Löwdin's projections of the states", "program": "our DFT code", "known_error": "In our tests on 61 crystals, our DFT code and VASP agreed within 0.05 eV on a centre and 1 point on a share nine times in ten, but another choice of orbitals often changes a share by 10 to 60% of itself, and typically moves a centre by 0.1 eV, or by 0.3 for an early metal's d and 0.7 for a metal's p."}, "notes": ["Our DFT code projects the states on free atoms' orbitals, made orthogonal by Löwdin's method, and our own script averages over energy, so counts and shares are approximate.", "A shell's centre is the mean energy of the middle 80% of its filled states, over all its element's atoms, and its marks are the means around their 10% and 90% points. Its count includes its share of the bonds, so a formally empty shell has one too.", "Energies are from the Fermi level, and states are counted down to −12 eV, or −17 for Ba 5p. A shell may have gaps between its marks, so its centre is a mean and needn't be a level. Weight in a distant band can pull a mark far out, and the centre too.", "Densities of states are of both spins, and are converged to about 5%, except beside narrow peaks and in dips. Those at the Fermi level are averaged over about 0.1 eV, so beside a steep edge they take in its tail.", "The rest of the states lies in shells that aren't named, such as most elements' outer s, or in no orbital, as between the atoms. Most metals' empty p shells aren't projected on, so their neighbours' counts and shares take in part of that weight.", "The empty d shell of Ba is projected on for the shares, and not for the counts.", "The d shell of Ba is wide enough to take in part of the neighbours' states, so its weight at the Fermi level can be too high.", "These states are calculated without spin–orbit coupling, which would split Ba 5p and Pt 5d."], "caution": "The crystal's structure or ground state is in some doubt; see the notes after the results.", "values": {"filled_shells": {"Ba 5p": {"electrons_per_atom": 6.0, "centre_eV": -13.92, "lower_mark_eV": -14.2, "upper_mark_eV": -13.8}, "Pt 5d": {"electrons_per_atom": 9.6, "centre_eV": -2.67, "lower_mark_eV": -3.1, "upper_mark_eV": -2.4}}, "states_at_the_fermi_level_per_eV_per_atom": 0.52, "mean_states_per_eV_per_atom_in_ranges_from_the_fermi_level": {"−1.5 to 0 eV": 0.27, "−0.3 to 0 eV": 0.58, "0 to 0.3 eV": 0.59, "0 to 1.5 eV": 0.83}, "shares_at_the_fermi_level_percent": {"Ba 5d": 58, "Pt 5d": 4, "the rest": 38}, "states_at_the_fermi_level_per_eV_per_atom_of_its_element": {"Ba 5d": 0.5, "Pt 5d": 0.056}}, "structure": {"cell": {"a": 7.798, "c": 22.181}, "sites": [["Ba", "18e", 0.3163, 0, 0.25], ["Pt", "12c", 0, 0, 0.1597]], "relaxed_in": "r²SCAN", "starting_structure": "a calculated one from the Alexandria database"}, "ground_state": {"method": "r²SCAN", "program": "our DFT code", "energy_above_hull_meV_per_atom": 42, "magnetic_order": "ferromagnetic", "kind_of_order_is_decided_in_this_method": false}, "notes_on_the_results": {"notes": ["Within 1.5 eV of the Fermi level the density of states, per eV and atom and averaged over about 0.1 eV, is highest (1.63) at +1.35 eV. Unaveraged, it is under 0.002, as in a gap or a very light band, from about −2.08 to −0.78 eV.", "The remaining notes are on the crystal's structure and ground state.", "Another structure of this formula, one built by analogy with a form of Sr₃Pt₂, in space group R-3, lies 22 meV per atom below the crystal.", "The magnetic order is undecided, since no order with opposed spins was tried. DFT often gives a metal weak moments that the real one lacks, so this one's may not be real."]}, "run_times": {"this_property": ["Our DFT code, r²SCAN single point with density of states, 2 runs (10 atoms, 6×6×6 k-mesh, 10×10×10 k-mesh for the density of states, spin-polarised): 82 s to 1.9 min each on 16 vCPUs (Intel Xeon).", "Of these, the runs added for the analysis of the shells (methods run: r²SCAN) used 30 vCPU-minutes.", "Of these, the runs added for the analysis of the Fermi level (methods run: r²SCAN) used 22 vCPU-minutes.", "A calculation may also rest on runs that weren't added for it."]}}